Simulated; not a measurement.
{"formula": "TiNb3N4", "space_group": "Pm-3m", "property": "core-level shift in X-ray photoemission", "of": {"line": "Nb 3d", "reference": "niobium, in space group 229"}, "method": {"name": "r²SCAN without spin–orbit coupling, with a core electron lifted to the Fermi level on one atom in a supercell of 64 atoms, and the valence electrons relaxed (ΔSCF). Our own script subtracts the reference crystal's result", "program": "VASP 6.6.1", "known_error": "In our tests on 43 lines of metals it missed the measured shifts by 0.3 eV on average, and Pd's and Pt's in intermetallics were about 0.6 too high."}, "notes": ["A positive shift is a higher binding energy than the reference's. The initial-state part is from the level's depth in the ground state, and the screening part is positive where the hole is screened less well than in the reference. Satellites, vibrations and surfaces are left out.", "The level's depth is from the crystal's own cell, and the screening part from two runs of the supercell with the same settings, with the hole and without. There the hole's atom is a species of its own, and the others may have softer PAW files.", "The reference was calculated at its measured structure."], "values": {"binding_energy_from_the_fermi_level_eV": 204.27, "binding_energy_shift_eV": 1.97, "initial_state_part_eV": 2.22, "screening_part_eV": -0.25, "counted_from": "the Fermi level", "reference_counted_from": "the Fermi level"}, "structure": {"cell": {"a": 4.373}, "sites": [["Ti", "1a", 0, 0, 0], ["Nb", "3c", 0, 0.5, 0.5], ["N", "1b", 0.5, 0.5, 0.5], ["N", "3d", 0.5, 0, 0]], "relaxed_in": "r²SCAN", "starting_structure": "an ordered model of a disordered alloy, made by putting other elements into a structure from the Materials Project or the Crystallography Open Database and relaxing it with the learned potential PET-OMat"}, "ground_state": {"method": "r²SCAN", "program": "our DFT code", "energy_above_hull_meV_per_atom": 178, "magnetic_order": "none"}, "run_times": {"this_property": ["VASP, r²SCAN ground state with its core levels, 2 runs: 19 s (1 atom, 23×23×23 k-mesh) and 37 s (8 atoms, 11×11×11 k-mesh) on 16 vCPUs.", "VASP, r²SCAN ΔSCF core-level binding energy from a ground state and a core-hole run, 2 runs: 7.2 min (27 atoms, 4×4×4 k-mesh) and 9.9 min (64 atoms, 32 k-points) on 16 vCPUs (AMD EPYC).", "Together these used 4.8 vCPU-hours.", "Its runs, timed or not, include those on its reference."]}}